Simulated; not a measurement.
{"formula": "Au3NbTe4", "space_group": "P-43m", "property": "Raman spectrum", "method": {"name": "harmonic modes at Γ, from force constants by displacements in r²SCAN+rVV10, and Born charges and Raman tensors by perturbation theory in r²SCAN, with Placzek's formula for a powder's areas at 532 nm and 300 K, off resonance", "program": "The DFT code, with our own scripts for the modes, their symmetries and their areas", "known_error": "In our tests on 40 insulators, half of 110 measured Raman lines were met within 1.4%, and nine in ten within 7%; the line of largest area was the one that is measured strongest in 8 of 10 crystals (whose spectra we took from memory), and no efficiency was set against a measured one."}, "notes": ["Strongest means of largest area. Widths aren't calculated, and a narrow line may stand taller.", "Only a few kinds of bond are examined in naming a mode's motion, so it may also stretch others.", "Polar modes are given at their transverse frequencies, with only the Raman area that is scattered within about 15 cm⁻¹ of those. Their longitudinal and oblique waves scatter at other frequencies, and are left out of the lines, the total and the shares.", "The values leave out spin–orbit coupling.", "The remaining notes are on the crystal's structure and ground state.", "Without spin–orbit coupling, a narrow gap in r²SCAN+rVV10 of a compound of Sb, Te, Hg or Tl can be too wide as well as too narrow."], "caution": "Some of these results are doubtful; see the notes after them.", "structure": {"cell": {"a": 6.209}, "sites": [["Au", "3c", 0, 0.5, 0.5], ["Nb", "1b", 0.5, 0.5, 0.5], ["Te", "4e", 0.2462, 0.2462, 0.2462]], "relaxed_in": "r²SCAN+rVV10", "starting_structure": "a calculated one from the Alexandria database"}, "values": {"lines_allowed_by_symmetry": 6, "strongest_line_cm-1": 157, "strongest_line_percent_of_area": 57, "strongest_line_efficiency_1e-9_per_cm_per_sr": 14000, "total_efficiency_1e-9_per_cm_per_sr": 24000, "lines": [{"frequency_cm-1": 66, "symmetry": "T2", "area_percent_of_strongest": 4, "kinetic_energy_and_motion": "Au 68%, Te 30%"}, {"frequency_cm-1": 103, "symmetry": "T2", "area_percent_of_strongest": 36, "kinetic_energy_and_motion": "Au 50%, Te 29%, Nb 21%"}, {"frequency_cm-1": 143, "symmetry": "T2", "area_percent_of_strongest": "<1", "kinetic_energy_and_motion": "Te 71%, Au 29%; stretches Au–Te"}, {"frequency_cm-1": 147, "symmetry": "E", "area_percent_of_strongest": 34, "kinetic_energy_and_motion": "Te 100%; stretches Au–Te"}, {"frequency_cm-1": 157, "symmetry": "A1", "area_percent_of_strongest": 100, "kinetic_energy_and_motion": "Te 100%"}, {"frequency_cm-1": 225, "symmetry": "T2", "area_percent_of_strongest": 1, "kinetic_energy_and_motion": "Nb 69%, Te 28%; stretches Nb–Te"}], "optical_modes_by_where_symmetry_allows_them": {"Raman": "A1 + E", "Raman and infrared": "4T2", "neither Raman nor infrared": "2T1"}, "mean_electronic_permittivity": 10.2}, "ground_state": {"method": "r²SCAN+rVV10", "program": "dft", "energy_above_hull_meV_per_atom": 1, "magnetic_order": "none"}, "notes_on_the_results": {"notes": ["In the vibration at 157 cm⁻¹, with the largest move of an atom taken as 0.1 Å, the first-order changes of length include +0.03 Å for Au–Te (2.70 Å long) and +0.10 Å for Nb–Te (2.73 Å long).", "With a least direct gap of only 1.35 eV in r²SCAN+rVV10, the Raman strengths are rough, and in our test a gap of 1.2 eV gave ZnO the wrong strongest line. They grow fast as a gap narrows, so any error in the gap shows in them, and a laser of 2.33 eV that is near the real gap, or above it, gives other strengths, by resonance.", "A separate calculation of its harmonic spectrum, by frozen waves, found no imaginary mode at its own wavevectors."]}, "run_times": {"this_property": ["r²SCAN+rVV10 finite-difference Γ-point phonons with their ground state (8 atoms, 5×5×5 k-mesh): 28 s on 16 vCPUs (AMD EPYC).", "r²SCAN DFPT permittivity and Born charges with their ground state (8 atoms, 5×5×5 k-mesh, further k-points of its own for the field's response): 20 s on 16 vCPUs (AMD EPYC).", "r²SCAN DFPT Raman tensors and χ⁽²⁾ with their ground state (8 atoms, 4×4×4 k-mesh, 6×6×6 k-mesh for the density and further k-points of its own for the field's response): 79 s on 16 vCPUs (Intel Xeon).", "Together these used 34 vCPU-minutes."]}}